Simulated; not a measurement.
{"formula": "ScVO2(SeO3)2", "space_group": "P2_1/c", "property": "point defect", "of": {"defect": "Si on V's site"}, "method": {"name": "r²SCAN supercell at one k-point, searched from several starting structures in PBEsol, relaxed in VASP, given its energies by single points in our DFT code, corrected for its size, and set against HSE06's band edges", "program": "VASP 6.6.1 for the supercells' structures, with our DFT code for their energies, our DFT code for the band edges and the permittivity, and pydefect 0.10.1 for the correction", "known_error": "Twenty-four acceptors' levels were 0.26 eV from measured ones on average, and mostly too deep; formation energies were 0.5 eV off for Schottky and Frenkel pairs, nearly all in halides, and a like calculation of neutral oxygen vacancies was 0.8 eV off. All those tests but the oxygen vacancies' had VASP's energies for the supercells, and not our DFT code's. The cells weren't relaxed again in our DFT code, which would usually change the energies only slightly. A capture's relaxation and emission peak are more sensitive to that."}, "notes": ["Charges from +1 to −1 were calculated, in a supercell of 96 atoms whose images lie 9.2 Å apart. There, at one mean-value k-point, away from Γ, VASP relaxed ten defect structures with PBEsol, and then, with r²SCAN, the best at each charge that the defect held. A relaxation stops, often at its first step in the second functional, once it is predicted to gain under 4 meV more in the first or 8 meV in the second, and that gain is counted. One that runs out of steps may have up to 50 meV left. The size correction (after Kumagai and Oba) uses a static permittivity of 7.0 to 10.4 by axis.", "O₂ is taken as no richer than at 1000 K and 1 bar, and all else is at 0 K.", "This Si has no valence electron left to give once the defect's charge is −1, so at +1 the further holes are on the host's atoms. Only the nearest neighbours are listed, so longer bonds may be left out. In such a compound of V, HSE06's gap may be too wide as well as too narrow, and the levels' depths err with it. The edges' error also passes into the formation energies of charged states, and of those with a shallow or localised carrier.", "The remaining notes are on the crystal's structure and ground state.", "A real form can lie above another if it is made at high pressure or temperature. DFT can also misrank two forms, as r²SCAN puts rutile above anatase, and hcp Co above bcc.", "In our tests on thirteen oxides of pentavalent V, the gap in r²SCAN was from 13% narrower than the measured one to 30% wider, and more often wider."], "caution": "The crystal's structure or ground state is in some doubt; see the notes after the results.", "structure": {"cell": {"a": 6.621, "b": 15.919, "c": 6.683, "beta": 92.87}, "sites": [["Sc", "4e", 0.0584, 0.1983, 0.3555], ["V", "4e", 0.3314, 0.0166, 0.3152], ["Se", "4e", 0.0417, 0.1049, 0.851], ["Se", "4e", 0.4338, 0.684, 0.9731], ["O", "4e", 0.0247, 0.1766, 0.0361], ["O", "4e", 0.07, 0.1818, 0.6776], ["O", "4e", 0.1205, 0.0688, 0.3676], ["O", "4e", 0.2088, 0.5809, 0.6926], ["O", "4e", 0.2511, 0.6836, 0.1374], ["O", "4e", 0.37, 0.2177, 0.3828], ["O", "4e", 0.4242, 0.0618, 0.1301], ["O", "4e", 0.4956, 0.5723, 0.9694]], "relaxed_in": "r²SCAN", "starting_structure": "a measured one from the Crystallography Open Database"}, "values": {"host_band_gap_eV": 3.96, "stable_charges": [1, 0, -1], "transition_levels": [{"charges": "+1/0", "above_valence_band_eV": null, "below_conduction_band_eV": null}, {"charges": "0/-1", "above_valence_band_eV": 1.95, "below_conduction_band_eV": 2.01}], "formation_energy_with_fermi_level_at_valence_band_top_eV": {"+1": null, "0": 3.05, "-1": 4.99}, "formation_energy_with_fermi_level_in_mid_gap_eV": 3.02, "growth_for_these_energies": {"favours_the_defect": "most", "chemical_potentials_from_elements_at_0_K_eV": {"Si": -6.86, "V": -5.95}, "in_equilibrium_with": ["O₂ gas at 1000 K and 1 bar", "elemental Se", "solid Sc₂(SeO₃)₃ from the Materials Project", "solid SiO₂ from the Materials Project"]}, "unpaired_electrons": {"+1": null, "0": 1, "-1": 0}, "capture_of_a_carrier": {"charge_before": 0, "captures": "electron", "zero_phonon_line_eV": 2.01, "relaxation_energy_eV": null, "mean_phonon_energy_meV": null, "huang_rhys_factor": null, "classical_barrier_to_nonradiative_capture_eV": null, "emission_peak_if_radiative_eV": null, "emission_width_at_300_K_eV": null}}, "ground_state": {"method": "r²SCAN", "program": "our DFT code", "energy_above_hull_meV_per_atom": 7, "magnetic_order": "none"}, "notes_on_the_results": {"notes": ["Aligned by the mean electrostatic potential, HSE06's valence-band top lies 0.57 eV below r²SCAN's, and its conduction-band bottom 0.64 eV above r²SCAN's, whose gap is 2.75 eV with the supercell's settings. Unless it is said below, a deep level stays put while those edges move, so its depth changes by that edge's shift.", "The formation energies and levels are from single points in our DFT code with r²SCAN, at the same k-point, on the structures that VASP relaxed: the perfect cell's and the defect's at charges of +1, 0 and −1. The elements' energies are our DFT code's too, as the chemical potentials are. The structures, the spins, the orbitals that decide which states count and the relaxation that follows a capture are VASP's. So are r²SCAN's own gap and band edges above, and the energy by which the perfect crystal traps a carrier, which therefore compares only roughly with the energies here.", "At a charge of −1, it has 4 O at 1.59 to 1.69 Å, where V had 3 O at 1.58 to 1.92 Å, and lies 0.5 Å off the site, and one O atom has moved 1.4 Å towards the defect's site. At a charge of 0, with one unpaired electron and 81% of the atoms' spin on one O, it has 5 O at 1.61 to 1.92 Å, where V had 4 O at 1.58 to 2.00 Å, and one O atom has moved 0.7 Å off its site. At a charge of +1, it has 5 O at 1.61 to 1.86 Å, where V had 4 O at 1.58 to 2.00 Å, and lies 0.4 Å off the site, and 2 O atoms have moved 0.9 to 1.0 Å off their sites, and two O have formed a bond of 1.46 Å.", "At a charge of 0 the defect can capture an electron from the conduction-band bottom, which frees 2.01 eV. The energy that the atoms then give to phonons is uncertain, since before they move the captured carrier may lie partly in a band, so it isn't given, and nor is what follows from it. Any error in HSE06's gap passes into these energies. The electron is taken from its band's edge, though by this method it first traps itself in this crystal, by 0.82 eV, which would lower the zero-phonon line by as much.", "With two or more holes, this defect may have a lower structure than the search found, since two O atoms can then bond, and not every pair was tried. So the values that this is likeliest to change aren't given, and the others are for the structures that were found.", "The remaining notes are on the crystal's structure and ground state.", "The crystal lies 7 meV per atom above another structure of this formula, a measured one (COD 4336278) in space group P2_1/c too but with its atoms arranged differently."]}, "run_times": {"this_property": ["Our DFT code, r²SCAN single point (48 atoms, 16 k-points): 14 s on 16 vCPUs (AMD EPYC).", "Our DFT code, HSE06 single point with band energies (48 atoms, 16 k-points, bands at 1 k-point): 7.8 min on 32 vCPUs (AMD EPYC).", "Our DFT code, r²SCAN single point with band energies (48 atoms, 30 k-points, bands at 4 k-points): 20 s on 16 vCPUs (AMD EPYC).", "Our DFT code, r²SCAN DFPT Γ-point phonons, permittivity and Born charges with their ground state (48 atoms, 24 k-points, further k-points of its own for the field's response): 5.2 min on 16 vCPUs (AMD EPYC).", "pydefect, finite-size charge corrections, 10 runs: 2 to 4 s each on 4 vCPUs, summing to 29 s.", "Our DFT code, r²SCAN single point, 4 runs (96 atoms, 1 k-point): from 57 s (charged cell) to 3.9 min (spin-polarised) on 4 vCPUs (Intel Xeon), summing to 8.7 min.", "Its runs, timed or not, include those on the perfect crystal, and any on an element, but not those behind its hull of competing phases."]}}